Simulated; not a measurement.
{"formula": "YbAgGe", "space_group": "P-62m", "property": "orbital make-up of the electronic states", "method": {"name": "r²SCAN, with Löwdin's projections of the states", "program": "our DFT code", "known_error": "In our tests on 61 crystals, our DFT code and VASP agreed within 0.05 eV on a centre and 1 point on a share nine times in ten, but another choice of orbitals often changes a share by 10 to 60% of itself, and typically moves a centre by 0.1 eV, or by 0.3 for an early metal's d and 0.7 for a metal's p."}, "notes": ["Our DFT code projects the states on free atoms' orbitals, made orthogonal by Löwdin's method, and our own script averages over energy, so counts and shares are approximate.", "A shell's centre is the mean energy of the middle 80% of its filled states, over all its element's atoms, and its marks are the means around their 10% and 90% points. Its count includes its share of the bonds, so a formally empty shell has one too.", "Energies are from the Fermi level, and states are counted down to −12 eV, or −17 for Yb 5d, Ge 4s and Ge 4p. A shell may have gaps between its marks, so its centre is a mean and needn't be a level. Weight in a distant band can pull a mark far out, and the centre too.", "Densities of states are of both spins, and are converged to about 5%, except beside narrow peaks and in dips. Those at the Fermi level are averaged over about 0.1 eV, so beside a steep edge they take in its tail.", "The rest of the states lies in shells that aren't named, such as most elements' outer s, or in no orbital, as between the atoms. Most metals' empty p shells aren't projected on, so their neighbours' counts and shares take in part of that weight.", "The d shell of Yb is wide enough to take in part of the neighbours' states, so its weight in the filled states and at the Fermi level can be too high.", "These states are calculated without spin–orbit coupling, which would split Yb 4f.", "The remaining notes are on the crystal's structure and ground state.", "r²SCAN binds trivalent Yb too weakly, by about 0.6 eV for each Yb atom beyond its usual error, and divalent YbCl₂ by 0.4, in our tests against measurement. It also puts Yb's filled 4f levels too high, which narrows the gap of a compound of divalent Yb or closes it."], "caution": "The crystal's structure or ground state is in some doubt; see the notes after the results.", "structure": {"cell": {"a": 7.108, "c": 4.239}, "sites": [["Yb", "3f", 0.4215, 0, 0], ["Ag", "3g", 0.7535, 0, 0.5], ["Ge", "1a", 0, 0, 0], ["Ge", "2d", "1/3", "2/3", 0.5]], "relaxed_in": "r²SCAN", "starting_structure": "a measured one from the Crystallography Open Database"}, "values": {"filled_shells": {"Yb 5d": {"electrons_per_atom": 2.0, "centre_eV": -3.16, "lower_mark_eV": -8.7, "upper_mark_eV": -0.4}, "Yb 4f": {"electrons_per_atom": 13.6, "centre_eV": -0.72, "lower_mark_eV": -1.1, "upper_mark_eV": -0.3}, "Ag 4d": {"electrons_per_atom": 9.7, "centre_eV": -4.93, "lower_mark_eV": -5.6, "upper_mark_eV": -3.9}, "Ge 4s": {"electrons_per_atom": 1.3, "centre_eV": -8.39, "lower_mark_eV": -9.5, "upper_mark_eV": -3.4}, "Ge 4p": {"electrons_per_atom": 3.1, "centre_eV": -2.16, "lower_mark_eV": -5.3, "upper_mark_eV": -0.4}}, "states_at_the_fermi_level_per_eV_per_atom": 1.73, "mean_states_per_eV_per_atom_in_ranges_from_the_fermi_level": {"−1.5 to 0 eV": 3.58, "−0.3 to 0 eV": 1.42, "0 to 0.3 eV": 0.82, "0 to 1.5 eV": 0.26}, "shares_at_the_fermi_level_percent": {"Yb 4f": 73, "Ge 4p": 14, "Yb 5d": 9, "Ag 4d": 2, "the rest": 2}, "states_at_the_fermi_level_per_eV_per_atom_of_its_element": {"Yb 5d": 0.45, "Yb 4f": 3.77, "Ag 4d": 0.12, "Ge 4s": 0.016, "Ge 4p": 0.73}}, "ground_state": {"method": "r²SCAN", "program": "our DFT code", "energy_above_hull_meV_per_atom": 0, "magnetic_order": "ferromagnetic", "kind_of_order_is_decided_in_this_method": false}, "notes_on_the_results": {"notes": ["Within 1.5 eV of the Fermi level the density of states, per eV and atom and averaged over about 0.1 eV, is highest (11.66) at −0.80 eV. It stays above half of that from −0.93 to −0.68 eV. Within 1.5 eV of the Fermi level it is lowest (0.034) at +1.10 eV.", "The remaining notes are on the crystal's structure and ground state.", "The magnetic order is undecided, since the lowest states are too close to rank with confidence. DFT often gives a metal weak moments that the real one lacks, so this one's may not be real.", "Spin–orbit coupling takes the ground state's density of states at the Fermi level from 1.73 to 2.12 per eV per atom. So large a change may come from a sharp peak, and is then unreliable.", "Spin–orbit coupling takes the ground state's largest spin moment from 0.39 to 0.24 μB."]}, "run_times": {"this_property": ["Our DFT code, r²SCAN single point with density of states (9 atoms, 324 k-points, 1,936-point k-mesh for the density of states, spin-polarised): 92 s on 16 vCPUs (AMD EPYC)."]}}